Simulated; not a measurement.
{"fragment": "Si", "formula": "Si", "face": "tetragonal MoSi₂(112)", "about": "Part of a network of reactions for the thermal atomic layer deposition of MoSi2 on itself. The slab was cut from the crystal at rev-vdW-DF2's lattice (a = 3.215, c = 7.867 Å), and is 8.3 Å thick, with its lowest 57% of atoms held and Si outermost. In rev-vdW-DF2 it had the lowest surface energy of 19 endings of 9 low-index faces that aren't polar, each in its smallest cell, at chemical potentials midway between those of the film's equilibria with its two neighbouring solids. In rev-vdW-DF2's tests of this slab with Cl, CO and an adatom, a finer k-mesh than the energies' moved an energy of adsorption by up to 0.02 eV (1.8%), a wider cell (where the site was the same) by 0.03 eV (2.3%), and more held layers by 0.09 eV (7.4%), where the percentages are of those energies' mean size. Its outer atoms shift off their symmetric places, in patterns that lie within 0.02 eV a cell of one another. The film is taken to be this form of the crystal, though it may grow in another, or be amorphous.", "method": "Plane-wave PAW DFT. rev-vdW-DF2 made the structures and vibrations, from starts that learned potentials proposed, and r²SCAN+rVV10, optB88-vdW and RPBE are single points on those structures. optB88-vdW is close kin to rev-vdW-DF2, so their agreement shows little, and RPBE has no dispersion, so it binds large fragments too weakly. A star marks what is adsorbed. Each fragment is alone in its cell on a clean face, where a film that grows is crowded and rough. Energies are electronic, with no zero-point energy unless they say so. The slab is Mo24Si60, with its lowest 48 atoms held, in a cell of 1.24 nm² by 22.5 Å, with a dipole correction. Its k-mesh is 2×2 shifted for structures and 3×3 for energies, which are extrapolated from a Gaussian smearing of 0.2 eV. Each energy had a search for lower electronic states. rev-vdW-DF2's also tested for a magnet, and the other methods have spin only where it found one. Free molecules and solids were relaxed in rev-vdW-DF2 too, in cells and meshes of their own, and each method has one cutoff for them and the slab. Atoms count as bonded within 1.22 times the sum of their covalent radii plus 0.1 Å, and hollows of different stacking aren't told apart. Wavenumbers are with the slab held still, so by the reduced mass the stretch of a bond to one of its atoms is too low, by up to about half where that atom is much the lighter.", "search": "The learned potential PET-MAD relaxed 32 starts, which were made by docking it at random sites. Another learned potential relaxed 48 more starts. DFT relaxed 3 of the proposed structures.", "known_errors": ["Against 9 binding energies of H, O and small molecules on Ru, Rh and Ir, derived from measurements, the mean absolute error was 0.33 eV (29% of the mean size) in rev-vdW-DF2, 0.49 (43%) in r²SCAN+rVV10, 0.33 (29%) in optB88-vdW and 0.29 (25%) in RPBE. In rev-vdW-DF2, all of them were too strong. RPBE's error is mostly that of NH₃ and two alkanes, which it binds too weakly or not at all. In rev-vdW-DF2, 7 differences between them of over 0.2 eV (0.61 on average) were 25% off, and 100% had the right sign. So rev-vdW-DF2 missed our pass mark (0.2 eV and 25%, with differences under 50% off and 85% right in sign). Trends between faces are barely tested. No measured case had a halogen, a precursor or a large ligand, or was on Mo or a compound.", "No measured case had B, Si, P, a bare cluster or a C–C scission, and the error in an energy of formation grows with each atom.", "A random 75 early fragments were searched again, about three times as hard and from another seed. In rev-vdW-DF2 that found a state over 0.1 eV lower (3% of a mean formation energy) in 6 of them, by at most 0.8 eV. The larger ones among them had had about 50 to 65 starts on PET-MAD, where later ones have 112."], "formation_energy_eV": {"reaction": "SiH4(g) → Si* + 2 H2(g)", "rev-vdW-DF2": -0.19, "r²SCAN+rVV10": -0.07, "optB88-vdW": -0.02, "RPBE": 0.02, "range": "0.21 eV, of values near zero (0.17 eV without RPBE)", "signs": "too near zero to tell"}, "in_rev-vdW-DF2": {"bonded": "Si to 1 Mo and 4 Si", "bonds_to_the_slab_Å": {"Si1–Si(s)": [2.5, 2.52, 2.54, 2.62], "Si1–Mo(s)": [2.93]}, "bader_charge_e": 0.01, "work_function_eV": {"clean": 4.58, "with_it": 4.64}, "d_band_centre_of_the_bonded_atoms_when_clean_eV": -0.28, "largest_move_of_a_slab_atom_Å": 0.51, "wavenumbers_cm-1": "135 220 241", "structure_Å": "Si1 0.00 0.00 0.75; Si(s) 0.29 -0.31 -1.75; Mo(s) -0.49 2.13 -1.19; Si(s) -1.32 -1.90 -0.47; Si(s) 1.88 1.25 -0.35; Si(s) -2.28 0.77 0.07"}, "run_times": ["a search for a fragment's poses with the learned potential PET-MAD (85 atoms): 109 s on 16 vCPUs (AMD EPYC).", "relaxations with a learned potential, and not DFT (85 atoms): 6 s on one shared H100.", "rev-vdW-DF2 relaxation of a slab, 4 runs (84 to 85 atoms): 23 to 81 s each on 16 vCPUs (AMD EPYC, Intel Xeon).", "rev-vdW-DF2 single point on a slab, with a search for lower electronic states, 3 runs (84 to 85 atoms): 14 to 218 s each on 16 vCPUs (AMD EPYC).", "r²SCAN+rVV10 single point on a slab, with a search for lower electronic states, 2 runs (84 to 85 atoms): 67 to 87 s each on 16 vCPUs (AMD EPYC).", "optB88-vdW single point on a slab, with a search for lower electronic states, 2 runs (84 to 85 atoms): 36 s each on 16 vCPUs (AMD EPYC).", "RPBE single point on a slab, with a search for lower electronic states, 2 runs (84 to 85 atoms): 15 to 32 s each on 16 vCPUs (AMD EPYC).", "rev-vdW-DF2 force constants of an adsorbate by finite differences in the DFT code (85 atoms): 86 s on 16 vCPUs (AMD EPYC)."]}